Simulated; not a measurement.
{"formula": "CaMg2Bi2", "space_group": "P-3m1", "property": "point defect", "of": {"defect": "interstitial H"}, "method": {"name": "DD-RSH-CAM supercell at one k-point, with the atoms held where r²SCAN+rVV10 left them after a search in PBEsol, and corrected for its size", "program": "VASP 6.6.1, with our DFT code for the band gap and the permittivities, and pydefect 0.10.1 for the correction", "known_error": "Hydrogen's levels were 0.13 eV from measured ones on average in eight semiconductors."}, "notes": ["Charges from +1 to −1 were calculated, in a supercell of 50 atoms whose images lie 11.2 Å apart. There, at one mean-value k-point, away from Γ, VASP relaxed ten defect structures with PBEsol, and then, with r²SCAN+rVV10, the best at each charge that the defect held. A relaxation stops, often at its first step in the second functional, once it is predicted to gain under 4 meV more in the first or 8 meV in the second, and that gain is counted. One that runs out of steps may have up to 50 meV left. The size correction (after Kumagai and Oba) uses a static permittivity of 16.1 to 18.0 by axis.", "Only its likeliest places were calculated, so a lower one may have been missed. Only the nearest neighbours are listed, so longer bonds may be left out.", "The remaining notes are on the crystal's structure and ground state.", "The ground state's two gaps alone don't show whether spin–orbit coupling has inverted the bands.", "Without spin–orbit coupling, the gap in r²SCAN+rVV10 of a compound of Pb, Bi or Po can be far wider than the real one, as it is in PbTe and Bi₂Te₃.", "With spin–orbit coupling a gap in r²SCAN+rVV10 is usually too narrow, unless the bands are inverted, so it needn't be nearer the real one than the gap without."], "structure": {"cell": {"a": 4.735, "c": 7.652}, "sites": [["Ca", "1a", 0, 0, 0], ["Mg", "2d", "1/3", "2/3", 0.3715], ["Bi", "2d", "1/3", "2/3", 0.7591]], "relaxed_in": "r²SCAN+rVV10", "starting_structure": "a measured one from the Crystallography Open Database"}, "values": {"host_band_gap_eV": 1.2, "stable_charges": [1, -1], "transition_levels": [{"charges": "+1/-1", "above_valence_band_eV": 0.17, "below_conduction_band_eV": 1.03}]}, "ground_state": {"method": "r²SCAN+rVV10", "program": "our DFT code", "energy_above_hull_meV_per_atom": 0, "magnetic_order": "none"}, "notes_on_the_results": {"notes": ["VASP then ran DD-RSH-CAM on three of the defect's structures and on the perfect cell, with the atoms held. Those are the states that were stable in r²SCAN or might become so, and the hybrid hasn't tested any other charge. The valence-band top is the perfect cell's highest level, moved by r²SCAN's step from its k-point to the true top, and the gap of 1.2 eV is DD-RSH-CAM's by our DFT code. These values leave out spin–orbit coupling, which narrows the ground state's gap by 0.58 eV. DD-RSH-CAM's share of exact exchange falls from 100% at short range to 9% at long range, which is the inverse of the crystal's electronic permittivity, and is half way between at 0.4 Å.", "As the Fermi level rises through the gap, the defect's charge goes from +1 to −1. (+1/−1) lies 0.17 eV above the valence-band top and 1.03 eV below the conduction-band bottom. It takes more than one electron at once (negative U), and there the charge 0 lies 0.15 eV higher by a hydrogen-like estimate.", "Counting from the valence-band top, the study from r²SCAN+rVV10's energies, in HSE06's gap of 1.1 eV, has (+1/−1) at 0.10 eV. That puts (+1/−1) 1.02 eV below HSE06's conduction-band bottom.", "At a charge of +1, it has 1 Bi at 1.94 Å and 1 Mg at 1.96 Å. At a charge of −1, it has 1 Mg at 1.91 Å and 3 Ca at 2.46 Å."]}, "run_times": {"this_property": ["Our DFT code, r²SCAN DFPT permittivity and Born charges with their ground state (5 atoms, 196 k-points, further k-points of its own for the field's response): 2.6 min on 16 vCPUs (Intel Xeon).", "Our DFT code, RPA@r²SCAN dielectric matrix at one q-point with its ground state (5 atoms, 4 k-points, 1,334 empty bands, 150 eV screening cutoff): 9 s on 16 vCPUs (Intel Xeon).", "Our DFT code, DD-RSH-CAM single point (5 atoms, 144 k-points): 50 s on 16 vCPUs (Intel Xeon).", "Our DFT code, r²SCAN single point, 2 runs (5 atoms): 6 s (75 k-points) and 9 s (288 k-points) on 4 vCPUs (Intel Xeon).", "Our DFT code, r²SCAN single point with band energies, 3 runs (5 atoms): from 6 s (75 k-points, bands at 25 k-points) to 10 s (75 k-points, bands at 68 k-points) on 4 vCPUs, summing to 22 s.", "Our DFT code, HSE06 single point (5 atoms, 144 k-points): 21 s on 16 vCPUs (AMD EPYC).", "Our DFT code, r²SCAN DFPT Γ-point phonons, permittivity and Born charges with their ground state (5 atoms, 196 k-points, further k-points of its own for the field's response): 39 s on 16 vCPUs (AMD EPYC).", "pydefect, finite-size charge corrections, 12 runs: 2 to 3 s each on 4 vCPUs, summing to 31 s.", "Its runs, timed or not, include those on the perfect crystal, and the semilocal search for the defect's structures."]}}